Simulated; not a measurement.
{"formula": "Hf6Os7Al16", "space_group": "Fm-3m", "property": "Mössbauer parameters", "of": {"nucleus": "189Os"}, "method": {"name": "r²SCAN", "program": "dft", "known_error": "These runs use's own PAW data, which differ from the ground state's."}, "notes": ["The parameters are for atoms at rest. Velocities are for the γ ray of 36.2 keV. The coupling is eQVzz, for the ground level's tabulated quadrupole moment Q of +860 mb (Stone, IAEA, INDC(NDS)-0833, 2021). A site's number counts its element's sites in the structure's order.", "The isomer shift is against a source of ¹⁸⁹Ir, from the density at the nucleus by a straight line that is fitted to the measured shifts of 5 sites. So few sites, none of them in an alloy, make the known error itself unsure, and three of them are complex ions, which we calculated in salts of our own choice. We haven't compared this nucleus's calculated couplings with measured ones.", "Spin–orbit coupling is left out, which can move the gradients at and beside Hf and Os. In our tests it moved some heavy elements' by next to nothing, and Bi's in Bi₂Se₃ by over half."], "structure": {"cell": {"a": 12.261}, "sites": [["Hf", "24e", 0.2925, 0, 0], ["Os", "4a", 0, 0, 0], ["Os", "24d", 0, 0.25, 0.25], ["Al", "32f", 0.1197, 0.1197, 0.1197], ["Al", "32f", 0.3358, 0.3358, 0.3358]], "relaxed_in": "r²SCAN", "starting_structure": "a calculated one from the Materials Project"}, "values": {"sites": {"Os1": {"isomer_shift_mm_per_s": -0.5, "quadrupole_coupling_mm_per_s": 0}, "Os2": {"isomer_shift_mm_per_s": -0.59, "quadrupole_coupling_mm_per_s": 2.97, "Vzz_1e21_V_per_m2": 4.16, "asymmetry": 0.27, "Vzz_axis": "along ⟨110⟩"}}, "mean_isomer_shift_mm_per_s": -0.58}, "ground_state": {"method": "r²SCAN", "program": "dft", "energy_above_hull_meV_per_atom": 45, "magnetic_order": "none"}, "notes_on_the_results": {"notes": ["At Os2, a coarser mesh of k-points changes the quadrupole coupling by 0.45 mm/s.", "By Löwdin's projections in the DFT code, Os1's d orbitals hold 7.52 electrons; Os2's d orbitals hold 7.30 electrons, and dxy + dx²−y² − (dxz + dyz)/2 − dz² is +0.06, with z along the axis of Vzz. These counts move charge from anions to cations, so they compare only between sites with like neighbours, and to about 0.03 electron. A positive imbalance makes Vzz more positive, but uneven p orbitals, which aren't counted, often outweigh it."]}, "run_times": {"this_property": ["r²SCAN single point with electric field gradients (29 atoms, 6×6×6 k-mesh): 1.8 min on 4 vCPUs (Intel Xeon).", "r²SCAN single point with electric field gradients on a coarser k-mesh as a check (29 atoms, 5×5×5 k-mesh): 22 s on 4 vCPUs (Intel Xeon).", "r²SCAN single point (29 atoms, 6×6×6 k-mesh): 17 s on 16 vCPUs (AMD EPYC).", "Together these used 13 vCPU-minutes."]}}